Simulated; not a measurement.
{"formula": "CuSbS2", "space_group": "Pnma", "property": "the electronic and static permittivities, Born charges and optical vibrations at Γ", "method": {"name": "the dielectric response, starting from the crystal as relaxed in BLYP", "program": "our DFT code", "run_in": "BLYP", "as_run": ["Our DFT code calculated the response to a field and the vibrations at Γ by perturbation theory in BLYP, for the relaxed crystal."], "by_quantity": ["birefringence: BLYP, of the electrons alone, at long wavelengths; in size", "refractive index: BLYP, of the electrons alone, at long wavelengths"], "in_general": "Perturbation theory gives the electronic permittivity and, except in most magnets, the Born charges. Where it can't take the ground state's functional, another stands in. Harmonic vibrations give the ions' part. Against measurements, r²SCAN's electronic permittivity was typically 5% off (HSE06's 2%), at worst 31% high or 66% low, and the top frequency 3%. Across 120 crystals, r²SCAN's static permittivity was typically 4% off below 20, and 21% above. Our DFT code gives the electrons' response and force constants. A repeat uses VASP. Our own scripts take slopes where runs give only forces or Berry phases, impose symmetry and sum rules, find the modes, and apply Gonze and Lee's formulas.", "caveats": ["In our tests r²SCAN's ε∞ was 7% above measurement in GaAs, but 29% in Cu₂O, whose band edge has d states."]}, "notes": ["Our DFT code calculated the response to a field and the vibrations at Γ by perturbation theory in BLYP, for the relaxed crystal."], "caution": "Some of these results are doubtful; see the notes after them.", "values": {"electronic_permittivity": 12.4, "static_permittivity": 19.1, "refractive_index": 3.521, "birefringence": 0.272, "lowest_optical_vibration_at_Γ_in_cm⁻¹": 26, "highest_vibration_at_Γ_without_the_longitudinal_shift_in_cm⁻¹": 306, "highest_vibration_at_Γ_with_the_longitudinal_shift_in_cm⁻¹": 317}, "structure": {"cell": {"a": 6.33, "b": 3.934, "c": 15.462}, "sites": [["Cu", "4c", 0.2633, 0.25, 0.1743], ["Sb", "4c", 0.2437, 0.25, 0.9228], ["S", "4c", 0.1357, 0.25, 0.3191], ["S", "4c", 0.3597, 0.25, 0.6046]], "relaxed_in": "BLYP", "starting_structure": "a measured one from the Crystallography Open Database"}, "notes_on_the_results": {"notes": ["Electronic permittivity ε∞, with the ions held: 11.60 along a, 13.52 along b and 12.07 along c, with a mean of 12.40. Well below the gap and above the vibrations, the mean gives a refractive index of 3.521, and the birefringence is 0.272. Light that passes straight through the layers has indices of 3.406 and 3.678, which differ by 0.272. In BLYP, whose gaps are usually too narrow, the least direct gap is only 0.59 eV, so the index and the figures that follow from it may be too large. In our tests r²SCAN's ε∞ was 7% above measurement in GaAs, but 29% in Cu₂O, whose band edge has d states.", "Born charges in e, as means over directions: Cu +0.96 (principal values +0.71, +1.09 and +1.09), Sb +2.81 (principal values +1.30, +3.01 and +4.11), S1 −1.71 (principal values −3.50, −1.13 and −0.50), S2 −2.06 (principal values −2.55, −1.93 and −1.70).", "Static permittivity, with the ions free and the cell held: 14.1 along a, 26.4 along b and 16.7 along c, with a mean of 19.1. For a field straight across the layers it is 16.7. Of the 6.68 that the ions add to the mean, 2.96 comes from the vibration at 182 cm⁻¹ (kinetic energy 74% S, 16% Cu and 11% Sb), 1.27 from that at 144 cm⁻¹ (83% S and 16% Sb) and 1.26 from that at 63 cm⁻¹ (52% Cu and 39% Sb). The polar vibrations' mean frequency, weighted by what each adds and taken over inverse squares, is 115 cm⁻¹.", "Optical vibrations at Γ, without the longitudinal shift, run from 26 to 306 cm⁻¹, and number 45. The lowest one's kinetic energy is 61% Sb, 20% S and 19% Cu, and the highest one's 85% S and 15% Sb. With the field that a long polar wave brings, the highest frequency in any direction is 317 cm⁻¹."], "on_the_method": {"caveats": ["In BLYP, whose gaps are usually too narrow, the least direct gap is only 0.59 eV, so the index and the figures that follow from it may be too large."]}}, "run_times": {"this_calculation": ["Our DFT code, BLYP DFPT Γ-point phonons, permittivity and Born charges with their ground state (16 atoms, 100 k-points, 1,296-point k-mesh for the field's response in a reduced basis): 5.7 min on 16 vCPUs (AMD EPYC)."]}}